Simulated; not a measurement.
{"formula": "HgCdSe2", "space_group": "P3m1", "property": "second-order optical susceptibility", "method": {"name": "r²SCAN perturbation theory to third order, for the electrons at low frequency with the ions held, on the structure from r²SCAN+rVV10", "program": "The DFT code, with our own scripts for the figures over directions", "known_error": "The error of these figures isn't known, since our tests against measurement counted no such run."}, "notes": ["The response has local fields but no excitons, and keeps r²SCAN's own gap, which is about 0.1 eV on its k-mesh, though a mesh can miss the band edges."], "caution": "Some of these results are doubtful; see the notes after them.", "structure": {"cell": {"a": 4.332, "c": 7.069}, "sites": [["Hg", "1a", 0, 0, 0], ["Cd", "1b", "1/3", "2/3", 0.4972], ["Se", "1a", 0, 0, 0.3769], ["Se", "1b", "1/3", "2/3", 0.8725]], "relaxed_in": "r²SCAN+rVV10", "starting_structure": "a calculated one from the Open Quantum Materials Database"}, "values": {"powder_d_pm_per_V": null, "largest_d_with_pump_and_harmonic_polarised_alike_pm_per_V": null}, "ground_state": {"method": "r²SCAN+rVV10", "program": "dft", "energy_above_hull_meV_per_atom": 18, "magnetic_order": "none"}, "notes_on_the_results": {"notes": ["This run failed a check, so its figures are only in these notes, as calculated, and aren't given as values. In r²SCAN+rVV10 the gap is only 0.10 eV, under our limit of 0.3 eV, below which a response of third order may be far off. In r²SCAN+rVV10 the least direct gap is only 0.10 eV, under our limit of 0.7 eV, below which a response of third order depends strongly on the gap, and may not be converged.", "d = χ⁽²⁾/2 in pm/V, with x along a and z along c: d₃₁ = +1381, d₃₃ = +1052, d₂₂ = +191, and symmetry gives the rest.", "Kurtz and Perry's root mean square over orientations, as for a powder, is 1553 pm/V. With the pump and its harmonic polarised alike, d reaches 1928 pm/V, at θ = 50° from z and φ = −30° from x.", "The electrons' refractive index at low frequency is 3.312 for light polarised across c and 3.058 along it. Miller's ratio, the powder's d over the cube of the mean susceptibility of 9.43, is 1.853 pm/V. The run bounds its own numerical error at 2.26 pm/V in an entry of d.", "Spin–orbit coupling, which this response leaves out, closes the crystal's calculated gap, and if it closes the real one these values don't hold.", "The remaining notes are on the crystal's structure and ground state.", "In r²SCAN+rVV10, a gap as narrow as this crystal's is often half the real one, or less."]}, "run_times": {"this_property": ["r²SCAN DFPT Raman tensors and χ⁽²⁾ with their ground state (4 atoms, 144 k-points, 847-point k-mesh for the density and further k-points of its own for the field's response): 6.8 min on 16 vCPUs (AMD EPYC)."]}}